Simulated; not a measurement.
{"formula": "LaAl2", "space_group": "Fd-3m", "property": "plasma frequency and Fermi velocity", "method": {"name": "r²SCAN", "program": "Our DFT code and BoltzTraP2 26.3.1", "known_error": "In our tests on 28 metals, its plasma frequencies missed the measured ones by 13% in the median and were mostly too high, most of all in the magnets Fe and FeSn, at 1.7 and 2.6 times the measured."}, "notes": ["BoltzTraP2 interpolated the bands from 72 irreducible k-points. The sums over the Fermi surface are at 300 K, without spin–orbit coupling. The plasma frequency is Drude's, unscreened. All electrons are taken to have one mean free path λ, which isn't calculated. Correlations that make electrons heavier are left out."], "caution": "The crystal's structure or ground state is in some doubt; see the notes after the results.", "values": {"plasma_frequency_eV": 3.84, "rms_fermi_velocity_1e5_m_per_s": 4.54, "resistivity_times_mean_free_path_1e-16_ohm_m2": 16.0}, "structure": {"origin_choice": 2, "cell": {"a": 8.134}, "sites": [["La", "8a", 0.125, 0.125, 0.125], ["Al", "16d", 0.5, 0.5, 0.5]], "relaxed_in": "r²SCAN", "starting_structure": "a calculated one from the Materials Project"}, "ground_state": {"method": "r²SCAN", "program": "our DFT code", "energy_above_hull_meV_per_atom": 0, "magnetic_order": "none"}, "notes_on_the_results": {"notes": ["The remaining notes are on the crystal's structure and ground state.", "Only estimates put some other structures of this formula higher, so one may still be lower. They rest partly on a stored DFT result in VASP's r²SCAN, shifted by a fit to the scale of our DFT code's r²SCAN, and partly on a structure that a learned potential relaxed, and DFT didn't."]}, "run_times": {"this_property": ["Our DFT code, r²SCAN single point with band energies, 2 runs (6 atoms, 7×7×7 k-mesh): 3 s (bands at 29 k-points) and 10 s (bands at 72 k-points) on 4 vCPUs.", "Our DFT code, r²SCAN single point with band energies (6 atoms, 7×7×7 k-mesh, bands at 320 k-points): 4 s on 16 vCPUs (AMD EPYC).", "BoltzTraP2, band interpolation and Boltzmann transport, 2 runs (6 atoms, 4 bands): 6 s (29 irreducible k-points) and 6 s (72 irreducible k-points) on 4 vCPUs (Intel Xeon).", "Together these used 2.7 vCPU-minutes."]}}